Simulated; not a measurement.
{"formula": "PdPtCuAg", "space_group": "R3m", "property": "Bader charges", "method": {"name": "r²SCAN, with Bader's analysis of the density", "program": "our DFT code", "known_error": "In our tests on over 100 crystals, our DFT code's and VASP's mean charges of an element differed by 0.01 e in the median, and by about 0.3 e at most, in perchlorates, where our DFT code's match a calculation with all the electrons."}, "notes": ["A Bader charge is not an oxidation state: in a salt it's usually smaller, and in an alloy it also counts how the atoms share the space.", "Our own script averages the atoms' charges, and gives any maximum of the density on a bond between two like atoms of a non-metal or metalloid to those atoms.", "Electrons between the atoms, as in an electride, count as an atom's unless the density has a maximum there.", "The values leave out spin–orbit coupling."], "values": {"mean_charges_e": {"Pd": -0.18, "Pt": -0.28, "Cu": 0.3, "Ag": 0.16}, "mean_basin_volumes_Å3": {"Pd": 15.8, "Pt": 17.0, "Cu": 11.3, "Ag": 15.0}}, "structure": {"cell": {"a": 2.762, "c": 26.824}, "sites": [["Pd", "3a", 0, 0, 0], ["Pt", "3a", 0, 0, 0.1554], ["Cu", "3a", 0, 0, 0.744], ["Ag", "3a", 0, 0, 0.5786]], "relaxed_in": "r²SCAN", "starting_structure": "a calculated one from the Alexandria database"}, "ground_state": {"method": "r²SCAN", "program": "our DFT code", "energy_above_hull_meV_per_atom": 39, "magnetic_order": "none"}, "run_times": {"this_property": ["Our DFT code, r²SCAN single point with Bader charges (4 atoms, 3,456 k-points): 36 s on 4 vCPUs (AMD EPYC)."]}}